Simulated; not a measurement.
{"formula": "Sc2Pt2Ag", "space_group": "P4/mbm", "property": "electric field gradients and quadrupole couplings", "method": {"name": "r²SCAN", "program": "dft", "known_error": "These runs use's own PAW data, which differ from the ground state's."}, "notes": ["The gradients are for atoms at rest. Vzz is the tensor's principal value of largest size. A coupling is the size of eQVzz/h, for the isotope's tabulated quadrupole moment Q (Stone, IAEA, INDC(NDS)-0833, 2021).", "Spin–orbit coupling is left out, which can move the gradients at and beside Pt. In our tests it moved some heavy elements' by next to nothing, and Bi's in Bi₂Se₃ by over half.", "We haven't compared a gradient at Pt with measurement, so the known error doesn't cover it."], "caution": "Some of these results are doubtful; see the notes after them.", "values": {"sites": {"Sc": {"Vzz_1e21_V_per_m2": 3.36, "asymmetry": 0.07, "isotope": "45Sc", "quadrupole_coupling_size_MHz": 17.9, "highest_NQR_line_MHz": 3.83}, "Pt": {"Vzz_1e21_V_per_m2": 14.8, "asymmetry": 0.02, "Vzz_axis": "along c"}, "Ag": {"Vzz_1e21_V_per_m2": 10.9, "asymmetry": 0.0}}}, "structure": {"cell": {"a": 7.468, "c": 3.32}, "sites": [["Sc", "4g", 0.1627, 0.6627, 0], ["Pt", "4h", 0.3647, 0.8647, 0.5], ["Ag", "2b", 0, 0, 0.5]], "relaxed_in": "r²SCAN", "starting_structure": "a calculated one from the Alexandria database"}, "ground_state": {"method": "r²SCAN", "program": "dft", "energy_above_hull_meV_per_atom": 54, "magnetic_order": "none"}, "notes_on_the_results": {"notes": ["By Löwdin's projections in the DFT code, Pt's d orbitals hold 9.10 electrons, and dxy + dx²−y² − (dxz + dyz)/2 − dz² is 0.00, with z along the axis of Vzz. These counts move charge from anions to cations, so they compare only between sites with like neighbours, and to about 0.03 electron. A positive imbalance makes Vzz more positive, but uneven p orbitals, which aren't counted, often outweigh it.", "The gradient at Pt is what is left of large parts that cancel.", "At Sc and Ag, a coarser mesh of k-points may change the gradient by up to a quarter, or by 0.04 × 10²¹ V/m² where it is small."]}, "run_times": {"this_property": ["r²SCAN single point with electric field gradients (10 atoms, 2,160 k-points): 3.8 min on 4 vCPUs (Intel Xeon).", "r²SCAN single point with electric field gradients on a coarser k-mesh as a check (10 atoms, 936 k-points): 54 s on 4 vCPUs (Intel Xeon).", "r²SCAN single point (10 atoms, 500 k-points): 32 s on 4 vCPUs (AMD EPYC).", "Together these used 21 vCPU-minutes."]}}